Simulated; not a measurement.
{"formula": "NiPt", "space_group": "Pmmm", "property": "plasma frequency and Fermi velocity", "method": {"name": "r²SCAN", "program": "The DFT code and BoltzTraP2 26.3.1", "known_error": "In our tests on 28 metals, its plasma frequencies missed the measured ones by 13% in the median and were mostly too high, most of all in the magnets Fe and FeSn, at 1.7 and 2.6 times the measured."}, "notes": ["BoltzTraP2 interpolated the bands from 10716 irreducible k-points. The sums over the Fermi surface are at 300 K, without spin–orbit coupling. The plasma frequency is Drude's, unscreened. All electrons are taken to have one mean free path λ, which isn't calculated. Correlations that make electrons heavier are left out.", "These are the figures of the magnetic order that is given, and can change much with that order.", "The remaining notes are on the crystal's structure and ground state.", "r²SCAN can give a metal moments that are too large, or that the real one lacks, and can choose the wrong order."], "caution": "The crystal's structure or ground state is in some doubt; see the notes after the results.", "values": {"plasma_frequency_eV": 5.2, "rms_fermi_velocity_1e5_m_per_s": 3.5, "resistivity_times_mean_free_path_1e-16_ohm_m2": 8.06, "lowest_plasma_frequency_eV": 4.81, "highest_plasma_frequency_eV": 5.59, "resistivity_times_mean_free_path_along_best_axis_1e-16_ohm_m2": 7.23, "resistivity_times_mean_free_path_along_worst_axis_1e-16_ohm_m2": 8.74, "spin_polarisation_of_current_percent": 29}, "structure": {"cell": {"a": 3.692, "b": 5.355, "c": 8.02}, "sites": [["Ni", "1a", 0, 0, 0], ["Ni", "1e", 0, 0.5, 0], ["Ni", "2p", 0.5, 0.2353, 0.5], ["Ni", "2q", 0, 0, 0.3435], ["Pt", "2r", 0, 0.5, 0.3399], ["Pt", "4v", 0.5, 0.2446, 0.1682]], "relaxed_in": "r²SCAN", "starting_structure": "a calculated one from the Alexandria database"}, "ground_state": {"method": "r²SCAN", "program": "dft", "energy_above_hull_meV_per_atom": 63, "magnetic_order": "ferromagnetic"}, "notes_on_the_results": {"notes": ["The plasma frequency is 5.59 eV along b, 5.17 along c and 4.81 along a, with a root mean square of 5.20.", "The resistivity times λ is 7.23 × 10⁻¹⁶ Ω m² along b, 8.38 along c and 8.74 along a, with a harmonic mean of 8.06.", "The mean plasma frequency is 4.18 eV for the majority spin and 3.10 eV for the minority spin, which add in squares. In these sums the two spins have 0.21 and 0.91 states per eV and atom, with root-mean-square velocities of 6.52 and 2.31 × 10⁵ m/s. With one relaxation time, the current's spin polarisation is 29%, in favour of the majority spin.", "The remaining notes are on the crystal's structure and ground state.", "The crystal lies 63 meV per atom above another structure of this formula, one from the Materials Project in space group P4/mmm."]}, "run_times": {"this_property": ["r²SCAN single point with band energies, 58 runs (12 atoms, 550 k-points, spin-polarised): from 23 s (bands at 335 k-points) to 90 s (bands at 320 k-points) on 16 vCPUs, summing to 48 min.", "BoltzTraP2, band interpolation and Boltzmann transport, 4 runs (12 atoms, 27 bands): from 16 s (90 irreducible k-points) to 29 s (1,488 irreducible k-points) on 4 vCPUs (AMD EPYC), summing to 84 s.", "BoltzTraP2, band interpolation and Boltzmann transport, 2 runs (12 atoms, 27 bands): 86 s (3,978 irreducible k-points) and 8.1 min (10,716 irreducible k-points) on 32 vCPUs.", "Together these used 18 vCPU-hours."]}}